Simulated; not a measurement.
{"property": "adsorption energy", "adsorbate": "SiH2Cl2", "adsorbate_name": "dichlorosilane", "adsorbate_formula": "H2Cl2Si", "surface": "bare amorphous Al₂O₃", "series": ["Adsorption of the chlorosilanes on bare amorphous Al₂O₃, changing the number of Cl", "Adsorption of SiH2Cl2 on bare Al₂O₃, changing its form and face", "Adsorption of SiH2Cl2 on amorphous Al₂O₃, changing how the surface is ended"], "definition": "The energy of the slab with one adsorbate, less those of the relaxed clean slab and the free adsorbate, so that a negative one means binding. It has no zero-point, thermal or spin–orbit term.", "method": "Plane-wave PAW DFT, with a dipole correction and Gaussian smearing of 0.01 eV, extrapolated to none. r²SCAN+rVV10 relaxed the slabs at a cutoff of 570 eV with the Γ point. rev-vdW-DF2, RPBE-D3, HSE06-D3 and ωB97M-V are self-consistent single points on those structures, at 510 eV (570 for ωB97M-V). D3 is the dftd3 library's, with zero damping for RPBE and Becke–Johnson damping for HSE06. The free adsorbate is in a box, at Γ. The DFT code's cutoffs are the middle of a smooth edge, and its single points have its search for lower electronic states. The slab's runs have no spin, and that with the adsorbate was tested for a magnetic state.", "slab": "The slab was cut from a glass that the learned potential PET-MAD-S 1.6 quenched from the melt, and that r²SCAN+rVV10 relaxed to zero stress. Its lower part is held, and carries three split water molecules. That potential placed the water, and annealed the slab, and r²SCAN+rVV10 then chose among several forms. Its cell has 36 Al, 57 O and 6 H, and one adsorbate on one side, which is 0.90 per nm².", "search": "The learned potential PET-MAD with D3 proposed poses from 80 starts and 48 further moves, and a second search proposed other sites for a product. DFT took a few steps in 12 trials, and went on to relax 5. The search was for the whole molecule, and didn't look for its reactions, whose products may lie much lower. Starts were put in contact, so a barrier may lie between the gas and a structure here.", "known_errors": "Against 25 measured energies of small molecules on bare MgO, TiO₂ and ZnO, r²SCAN+rVV10 passed our check. It missed them by 0.12 eV on average (20% of their mean), always binding too strongly, and changes between like cases by 0.08 eV (23%). The other methods' errors in the energies were 9% in rev-vdW-DF2, 17% in RPBE-D3, 24% in HSE06-D3 and 19% in ωB97M-V. None of those adsorbates had Cl or Si, so this case counts as unchecked. In 76 adsorptions of molecules on silicon and, less often, its oxide and nitride, mostly weak ones, the mean differences from our values corrected to CCSD(T) were 8% (0.05 eV) for r²SCAN+rVV10, 10% for rev-vdW-DF2, 12% for ωB97M-V, 15% for RPBE-D3 and 17% for HSE06-D3. In 70 random cases, two searches that were at least as thorough as this one differed by over 0.05 eV in five (by up to 1.2 eV, or about 50%), and in a sixth only one of them found a minimum with the molecule whole. So a lower structure is missed in a few per cent or more. In 25 cases, 1.3 to 2 times the area moved the energy by 0.02 eV on average (1%), and 0.19 at most. In 27 cases on nine crystalline faces, a slab half as thick again moved it by 0.01 eV on average (1%) and 0.08 at most, but on rutile TiO₂(110) the thickness moved it by up to 0.3 eV (12%). ", "notes": ["This is one patch of 1.1 nm² of one glass, whose sites differ from each other and from other patches'."], "lower_product_from_another_start": {"about": "So in r²SCAN+rVV10 the whole adsorbate is at best metastable. The barrier to this wasn't calculated and may be high, and other products may lie lower.", "binding": "It is split into ClH2Si (bonded to the surface's O) and Cl (bonded to the surface's Al). Within the adsorbate 1 Si–Cl bond opened.", "energy_from_the_same_zero_eV": {"r²SCAN+rVV10": -2.54, "rev-vdW-DF2": -2.3, "RPBE-D3": -2.23, "HSE06-D3": -2.64, "ωB97M-V": -2.57}}, "log10_of_the_desorption_rate_per_s": {"about": "Only an estimate, which takes the binding energy for the barrier. Its prefactor of 1e16 per second is assumed, and could be off by two or three powers of ten. Each 0.1 eV of error in the energy is about another, and r²SCAN+rVV10 mostly binds too strongly, so the true rate is probably higher, and may lie outside the range. A reaction may come first.", "150 °C": {"r²SCAN+rVV10": 8, "range_over_the_functionals": [7, 9]}, "300 °C": {"r²SCAN+rVV10": 10, "range_over_the_functionals": [10, 11]}}, "in_r²SCAN+rVV10": {"geometry": {"about": "A bond here is a distance within 0.4 Å of the sum of two covalent radii, or 0.3 Å with H.", "binding": "1 of its Cl is bonded to 1 Al of the surface.", "bonds_to_the_surface": {"adsorbate Cl (which had bonds to 1 Si) to surface Al (which had bonds to 3 O)": {"ang": [2.48], "bond_index_ICOBI": [0.35]}}, "height_of_its_lowest_Cl_over_the_outermost_O_ang": 1.82, "its_most_changed_bonds_free_and_adsorbed_ang": {"Si–Cl": [[2.04, 2.109], [2.04, 2.034]], "Si–H": [[1.473, 1.465], [1.473, 1.468]]}, "largest_move_in_the_slab_but_for_H_ang": {"Al": 0.24}, "shortest_distance_to_its_periodic_images_ang": 8.1}, "parts_of_the_energy_eV": {"straining_the_slab": 0.15, "straining_the_adsorbate": 0.07, "joining_the_two_in_those_shapes": -0.87}, "rVV10's_term_within_the_whole_eV": -0.21, "bader_charges_e": {"net_on_the_adsorbate's_atoms": 0.0, "at_its_closest_bonds_before_and_after": {"adsorbate Cl (which had bonds to 1 Si)": [-0.78, -0.8], "surface Al (which had bonds to 3 O)": [2.54, 2.55]}}, "dipole_of_the_free_adsorbate_debye": 1.12, "shift_of_the_vacuum_level_on_adsorption_eV": -0.44, "vibrations": {"about": "Harmonic and unscaled. The slab is fixed but for atoms bonded to the adsorbate (unless 6.5 or more times as heavy as their partner), so some modes are partly the slab's. The zero-point change is with all of it fixed. The adsorbed list has only modes with over 12% of their kinetic energy on the adsorbate, so it may lack the Al–Cl stretching against the surface, in which mostly the slab's lighter atom moves. Modes against the surface are rough, and those under 100 cm⁻¹ aren't listed.", "free_per_cm": [2277, 2264, 956, 874, 713, 596, 584, 522, 186], "adsorbed_per_cm": [2329, 2293, 924, 832, 696, 610, 566, 479, 281, 213, 110, 107], "change_of_zero_point_energy_on_adsorption_eV": 0.02}, "structure": {"about": "In Å, from the slab's nearest atom, with z along the outward normal.", "cell_ang": [[10.363, 0.0, 0.0], [-0.074, 10.699, 0.0], [0.0, 0.0, 31.0]], "adsorbate": ["Si 0.06 -2.71 2.31", "H -1.37 -2.48 2.47", "H 0.50 -3.50 1.16", "Cl 0.82 -3.51 4.02", "Cl 0.98 -0.82 2.13"], "nearest_atoms_of_the_slab": ["Al 0.00 0.00 0.00", "O -1.73 -2.69 -0.38", "O -0.06 -4.03 -1.62", "O 0.64 -1.33 -1.00", "Al -1.70 -4.29 -0.96", "O 1.10 1.24 -0.30", "O -1.64 -0.14 0.31", "O 2.88 -3.05 -0.93", "Al -0.54 -2.27 -1.93", "Al -2.70 -1.17 -0.66", "Al 2.33 -1.53 -1.41", "O -1.75 -5.94 -0.63"]}}, "orbital_levels_from_the_vacuum_eV": {"about": "A thin slab's edges differ from a thick crystal's, and may be those of either face. An empty level within 1.2 eV of the vacuum is left out.", "r²SCAN+rVV10": {"clean_slab_over_the_whole_zone": {"highest_filled": -7.2, "lowest_empty": -2.87}, "free_adsorbate": {"highest_filled": -8.08}, "with_the_adsorbate_on_the_mesh": {"highest_filled": -6.74, "lowest_empty": -2.44, "shares_of_those_on_the_adsorbate": [0.02, 0.02]}}, "HSE06": {"clean_slab_over_the_whole_zone": {"highest_filled": -8.03, "lowest_empty": -2.64}, "free_adsorbate": {"highest_filled": -8.72}, "with_the_adsorbate_on_the_mesh": {"highest_filled": -7.58, "lowest_empty": -2.22, "shares_of_those_on_the_adsorbate": [0.02, 0.02]}}}, "runs_below": "They are those on the slab with its adsorbate, and any that ran out of memory. The references' had like inputs, and are left out with their warnings. The first steps were stopped after six on purpose, which the DFT code can call a failure.", "run_times": ["search for poses with the learned potential PET-MAD-S 1.6.0 and D3 (104 atoms): 1,251 s on 16 vCPUs (AMD EPYC).", "r²SCAN+rVV10 first steps from several poses in the DFT code, 4 runs (104 atoms): 97 to 425 s each on 8 vCPUs (AMD EPYC, Intel Xeon).", "r²SCAN+rVV10 relaxation, 5 runs (104 atoms): 81 to 396 s each on 8 vCPUs (AMD EPYC, Intel Xeon).", "relaxations with a learned potential, and not DFT (104 atoms): 41 s on one shared H100.", "r²SCAN+rVV10 forces at displaced structures, for vibrations, in the DFT code (104 atoms): 785 s on 8 vCPUs (AMD EPYC).", "r²SCAN+rVV10 single point, 3 runs (104 atoms): 62 to 158 s each on 8 vCPUs (AMD EPYC).", "rev-vdW-DF2 and RPBE single points, 2 runs (104 atoms): 25 to 44 s each on 8 vCPUs (AMD EPYC, Intel Xeon).", "HSE06 single point, 2 runs (104 atoms): 191 to 411 s each on 8 vCPUs (AMD EPYC, Intel Xeon).", "ωB97M-V single point, 2 runs (104 atoms): 597 to 1,496 s each on 8 vCPUs (AMD EPYC, Intel Xeon)."]}